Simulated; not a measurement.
{"formula": "PbZnF6", "space_group": "R-3", "property": "Seebeck coefficient against doping and temperature", "of": {"carriers": "electrons"}, "method": {"name": "Boltzmann equation at a constant relaxation time, on HSE06's bands with spin–orbit coupling, as our own script fitted them to its levels and r²SCAN's", "program": "The DFT code and BoltzTraP2 26.3.1", "known_error": "In our only tests with gaps over 1 eV in r²SCAN, on three oxides and TiCoSb, whose gaps reach 2.2 eV, it fell short of all 14 measured coefficients, typically by a third."}, "notes": ["BoltzTraP2 interpolated the bands from 255 k-points that symmetry leaves distinct, and misses further points near the edges by about 2 meV.", "Each mass is that of one parabolic band with as many electrons and the same conductivity or Seebeck coefficient.", "The values without an axis are for grains of all orientations side by side.", "While one sign of carrier conducts, the coefficient depends on how the relaxation time changes with energy, and not on its length. The second set of values has scattering in proportion to the density of states, which in doped crystals missed measurements by more, nearly always falling short, and sometimes had the wrong sign.", "The highest power factor is sought among the dopings of 10¹⁷ to 10²¹ per cm³ that give the coefficient the carriers' own sign, and leave the Fermi level within 0.5 eV of the gap.", "Doping only moves the Fermi level in the static crystal's bands, which is crude at 10²¹ per cm³. Phonon drag and polarons are left out, and whether the crystal can be so doped or so heated isn't calculated.", "The remaining notes are on the crystal's structure and ground state.", "The gap of a halide in r²SCAN is typically 25 to 35% too narrow, by our tests."], "values": {"net_doping_per_cm3": [1e+18, 1e+19, 1e+20, 1e+21], "seebeck_coefficient_microvolt_per_K": {"300 K": [-437, -244, -86, -21], "600 K": [-528, -331, -150, -42], "900 K": [-581, -384, -196, -61]}, "seebeck_coefficient_with_scattering_by_density_of_states_microvolt_per_K": {"300 K": [-387, -198, -57, -7], "600 K": [-477, -282, -108, -14], "900 K": [-529, -332, -147, -23]}, "seebeck_coefficient_by_axis_microvolt_per_K": {"a": {"300 K": [-437, -244, -86, -21], "600 K": [-527, -331, -150, -41], "900 K": [-581, -384, -195, -61]}, "c": {"300 K": [-438, -244, -86, -21], "600 K": [-528, -332, -151, -42], "900 K": [-582, -385, -197, -62]}}, "conductivity_over_relaxation_time_1e18_per_ohm_m_s": {"300 K": [0.043, 0.43, 4.1, 32], "600 K": [0.041, 0.41, 4.0, 32], "900 K": [0.04, 0.39, 3.8, 31]}, "conductivity_over_relaxation_time_by_axis_1e18_per_ohm_m_s": {"a": {"300 K": [0.041, 0.4, 3.9, 30], "600 K": [0.039, 0.39, 3.8, 30], "900 K": [0.037, 0.37, 3.6, 29]}, "c": {"300 K": [0.047, 0.47, 4.6, 37], "600 K": [0.046, 0.46, 4.5, 36], "900 K": [0.044, 0.44, 4.3, 36]}}, "fermi_level_above_the_conduction_band_bottom_eV": {"300 K": [-0.07, 0.0, 0.11, 0.49], "600 K": [-0.19, -0.06, 0.09, 0.48], "900 K": [-0.33, -0.15, 0.06, 0.47]}, "conductivity_mass_in_electron_masses": {"300 K": [0.66, 0.66, 0.69, 0.87], "600 K": [0.68, 0.69, 0.71, 0.88], "900 K": [0.71, 0.71, 0.73, 0.9]}, "seebeck_mass_in_electron_masses": {"300 K": [0.64, 0.65, 0.65, 0.69], "600 K": [0.65, 0.65, 0.66, 0.7], "900 K": [0.66, 0.66, 0.66, 0.7]}, "highest_power_factor_over_relaxation_time_1e10_W_per_m_K2_s": {"300 K": 3.3, "600 K": 9.0, "900 K": 16}, "doping_at_that_power_factor_per_cm3": {"300 K": 5e+19, "600 K": 1e+20, "900 K": 2e+20}, "seebeck_coefficient_at_that_power_factor_microvolt_per_K": {"300 K": -130, "600 K": -135, "900 K": -139}, "gap_of_these_bands_eV": 4.1}, "structure": {"cell": {"a": 5.173, "c": 14.321}, "sites": [["Pb", "3a", 0, 0, 0], ["Zn", "3b", 0, 0, 0.5], ["F", "18f", 0.0073, 0.3621, 0.2488]], "relaxed_in": "r²SCAN", "starting_structure": "a measured one from the Crystallography Open Database"}, "ground_state": {"method": "r²SCAN", "program": "dft", "energy_above_hull_meV_per_atom": 0, "magnetic_order": "none"}, "notes_on_the_results": {"notes": ["The bands are r²SCAN's, corrected by a fit to HSE06's own levels at 50 k-points. Near the edges the fit misses a point that is left out of it by about 2 meV, on average.", "The bands have a gap of 4.10 eV, against a gap of 2.56 eV in r²SCAN with spin–orbit coupling.", "Within 0.3 eV of their bottom, the conduction bands have minima at Γ (one valley)."]}, "run_times": {"this_property": ["r²SCAN+SOC single point with band energies, 3 runs (8 atoms, 98 k-points): from 7 s (bands at 76 k-points) to 14 s (bands at 148 k-points) on 16 vCPUs (AMD EPYC), summing to 32 s.", "r²SCAN+SOC single point with band energies, 2 runs (8 atoms, 98 k-points): 12 s (bands at 3 k-points) and 13 s (bands at 14 k-points) on 4 vCPUs (AMD EPYC).", "Gaussian-process model of a hybrid's correction to the bands, 3 runs: 1 to 2 s each on 4 vCPUs (AMD EPYC), summing to 4 s.", "HSE06+SOC single point with band energies, 2 runs (8 atoms, 4×4×4 k-mesh, light settings): 51 s (bands at 16 k-points) and 60 s (bands at 20 k-points) on 16 vCPUs (AMD EPYC).", "BoltzTraP2, band interpolation and Boltzmann transport (8 atoms, 8 bands, 255 irreducible k-points): 8 s on 4 vCPUs (AMD EPYC).", "BoltzTraP2, band interpolation and search for valleys (8 atoms, 8 bands, 255 irreducible k-points): 3 s on 4 vCPUs (AMD EPYC).", "Together these used 41 vCPU-minutes."]}}